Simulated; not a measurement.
{"formula": "La2RhPt3Ga4", "space_group": "P-4m2", "property": "plasma frequency and Fermi velocity", "method": {"name": "r²SCAN", "program": "The DFT code and BoltzTraP2 26.3.1", "known_error": "In our tests on 28 metals, its plasma frequencies missed the measured ones by 13% in the median and were mostly too high, most of all in the magnets Fe and FeSn, at 1.7 and 2.6 times the measured."}, "notes": ["BoltzTraP2 interpolated the bands from 680 irreducible k-points. The sums over the Fermi surface are at 300 K, without spin–orbit coupling. The plasma frequency is Drude's, unscreened. All electrons are taken to have one mean free path λ, which isn't calculated. Correlations that make electrons heavier are left out."], "structure": {"cell": {"a": 4.31, "c": 10.372}, "sites": [["La", "2g", 0, 0.5, 0.2505], ["Rh", "1a", 0, 0, 0], ["Pt", "1b", 0.5, 0.5, 0], ["Pt", "2g", 0, 0.5, 0.6327], ["Ga", "1c", 0.5, 0.5, 0.5], ["Ga", "1d", 0, 0, 0.5], ["Ga", "2g", 0, 0.5, 0.875]], "relaxed_in": "r²SCAN", "starting_structure": "a calculated one from the Alexandria database"}, "values": {"plasma_frequency_eV": 4.01, "rms_fermi_velocity_1e5_m_per_s": 4.43, "resistivity_times_mean_free_path_1e-16_ohm_m2": 14.5, "lowest_plasma_frequency_eV": 2.72, "highest_plasma_frequency_eV": 4.52, "resistivity_times_mean_free_path_along_best_axis_1e-16_ohm_m2": 11.5, "resistivity_times_mean_free_path_along_worst_axis_1e-16_ohm_m2": 30.5}, "ground_state": {"method": "r²SCAN", "program": "dft", "energy_above_hull_meV_per_atom": 0, "magnetic_order": "none"}, "notes_on_the_results": {"notes": ["The plasma frequency is 4.52 eV in the ab plane and 2.72 along c, with a root mean square of 4.01. On their own k-mesh, these sums have 0.60 states per eV and atom at the Fermi level.", "The resistivity times λ is 11.5 × 10⁻¹⁶ Ω m² in the ab plane and 30.5 along c, with a harmonic mean of 14.5."]}, "run_times": {"this_property": ["r²SCAN single point with band energies (10 atoms, 256 k-points, bands at 50 k-points): 32 s on 4 vCPUs (AMD EPYC).", "r²SCAN single point with band energies, 6 runs (10 atoms, 256 k-points): from 16 s (bands at 115 k-points) to 37 s (bands at 320 k-points) on 16 vCPUs (AMD EPYC), summing to 2.6 min.", "BoltzTraP2, band interpolation and Boltzmann transport, 4 runs (10 atoms, 10 bands): from 3 s (115 irreducible k-points) to 6 s (680 irreducible k-points) on 4 vCPUs (AMD EPYC), summing to 18 s.", "Together these used 46 vCPU-minutes."]}}